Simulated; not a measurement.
{"formula": "C7H6F2", "space_group": "P2_1/c", "property": "band gap", "method": {"name": "HSE06, without phonons or spin–orbit coupling, but for the values that name the coupling", "program": "dft", "known_error": "In our tests on crystals of molecules or rare-gas atoms, HSE06's gap was 2 to 4.6 eV narrower than our G₀W₀'s and 3.8 narrower than one measured band gap, though 0.3 above one edge of absorption."}, "notes": ["HSE06's band edges were sought on its k-mesh, at points where the ground state's bands lie at or near their edges, and where its own levels pointed to a narrower gap. So a place that symmetry doesn't fix is usually taken from those bands, and is only rough.", "Coordinates of k are in the reciprocal axes of the conventional cell."], "structure": {"cell": {"a": 5.809, "b": 7.63, "c": 13.051, "beta": 102.72}, "sites": [["C", "4e", -0.0131, 0.0876, 0.1374], ["C", "4e", -0.0003, 0.0433, 0.2422], ["C", "4e", 0.1767, 0.1693, 0.1085], ["C", "4e", 0.1993, 0.084, 0.3184], ["C", "4e", 0.379, 0.2085, 0.1844], ["C", "4e", 0.3888, 0.168, 0.2892], ["C", "4e", 0.4033, 0.7236, 0.1284], ["H", "4e", 0.1468, 0.023, 0.7356], ["H", "4e", 0.1717, 0.5583, 0.4211], ["H", "4e", 0.1683, 0.2038, 0.0273], ["H", "4e", 0.2086, 0.0509, 0.4], ["H", "4e", 0.2683, 0.7065, 0.6588], ["H", "4e", 0.4731, 0.7265, 0.8377], ["F", "4e", 0.2971, 0.5828, 0.0706], ["F", "4e", 0.4764, 0.669, 0.5567]], "relaxed_in": "r²SCAN+rVV10", "starting_structure": "a measured one from the Crystallography Open Database"}, "values": {"band_gap_eV": 5.31, "gap_type": "indirect, but nearly direct", "valence_top_at": "near k = (0.38, 0, 0)", "conduction_bottom_at": "Γ", "least_direct_gap_eV": 5.34, "least_direct_gap_at": "Γ", "band_gap_with_spin_orbit_eV": 5.31}, "ground_state": {"method": "r²SCAN+rVV10", "program": "dft", "energy_above_hull_meV_per_atom": 193, "band_gap_eV": 4.54, "magnetic_order": "none"}, "notes_on_the_results": {"notes": ["Spin–orbit coupling doesn't change the gap in r²SCAN on this structure, and so is taken not to change HSE06's.", "The remaining notes are on the crystal's structure and ground state.", "Its volume ends 7% smaller than in the measured structure from which it began. The calculation leaves out thermal and zero-point expansion."]}, "run_times": {"this_property": ["HSE06 single point with band energies (60 atoms, 18 k-points, bands at 8 k-points): 15 s on 32 vCPUs (AMD EPYC).", "r²SCAN single point, 2 runs (60 atoms): 7 s (24 k-points) and 8 s (72 k-points) on 16 vCPUs (AMD EPYC).", "r²SCAN single point with band energies, 3 runs (60 atoms, 24 k-points): from 10 s (bands at 10 k-points) to 15 s (bands at 57 k-points) on 16 vCPUs (AMD EPYC), summing to 36 s.", "r²SCAN+SOC single point with band energies (60 atoms, 24 k-points, with a search for the band edges over many further k-points): 22 s on 16 vCPUs (AMD EPYC).", "Together these used 27 vCPU-minutes.", "Of these, the runs added for a study of the band edges with spin–orbit coupling (methods run: r²SCAN, r²SCAN+SOC) used 19 vCPU-minutes.", "A calculation may also rest on runs that weren't added for it."]}}